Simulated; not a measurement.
{"formula": "LaSc2Cu", "space_group": "P4/mmm", "property": "optical response and colour of a metal", "method": {"name": "r²SCAN", "program": "dft", "known_error": "In our tests on 21 metals, its reflectance near 633 nm missed the measured one by 4 percentage points in the median, but by 19 to 28 in copper, TiN and AuAl₂, and in an earlier test by 38 in VN."}, "notes": ["The spectrum is that of independent particles, without local fields or spin–orbit coupling. The free electrons' damping isn't calculated, but taken as 0.1 eV. The transitions between bands are smeared by 0.1 eV, and their lifetimes, which would smooth peaks and dips, are left out.", "A reflectance is a flat surface's at normal incidence, and the colour is that of its mirror reflection in daylight. They and ε are means over polarisations. The film is free-standing and has that mean ε, and the sunlight is AM1.5G. The sphere is far smaller than the wavelength, and a value for a range is a mean over photon energy.", "r²SCAN puts the filled d bands of Cu too high, so any transitions from them begin too low, in a true metal by some tenths of an eV. r²SCAN misplaces the f levels of La, so the transitions from or to them are unreliable.", "The lowest plasmon is taken as the first energy at which ε₁ rises through zero with an ε₂ under 2, or under 5 if that zero is sharp. The strongest peak of energy loss can lie far higher. Over 8 eV ε₁ often grazes zero, so the plasmon can be many eV wide, and another zero could have counted. Its energy hasn't been tested against measurement."], "values": {"unscreened_plasma_energy_of_free_electrons_eV": 4.39, "least_unscreened_plasma_energy_over_polarisations_eV": 2.87, "polarisation_of_plasmon_and_onset": "across c", "lowest_plasmon_eV": 11.78, "interband_onset_eV": null, "reflectance_percent": {"450 nm": 61, "550 nm": 65, "633 nm": 64, "650 nm": 64}, "permittivity_at_633_nm": {"ε1": -9.7, "ε2": 20}, "interband_ε2": {"0.5 eV": 43, "0.75 eV": 30, "1 eV": 47, "1.25 eV": 30, "1.5 eV": 26, "2 eV": 19, "3 eV": 6.5, "5 eV": 7.0}, "plasmonic_quality_−ε1/ε2_at_633_nm": 0.49, "colour_CIELAB": {"L*": 84, "a*": -2, "b*": 3, "C*": 4}, "sunlight_absorbed_by_an_opaque_piece_percent": 35, "daylight_through_a_10_nm_film_percent": 26, "width_of_hyperbolic_range_eV": 0.0, "absorption_of_a_small_sphere_in_water_um2_per_um3": {"400 to 700 nm": 23, "700 to 1350 nm": 4.8}, "mean_interband_ε2_from_800_to_2500_nm": 34}, "structure": {"cell": {"a": 3.313, "c": 8.651}, "sites": [["La", "1a", 0, 0, 0], ["Sc", "2h", 0.5, 0.5, 0.3215], ["Cu", "1b", 0, 0, 0.5]], "relaxed_in": "r²SCAN", "starting_structure": "a calculated one from the Alexandria database"}, "ground_state": {"method": "r²SCAN", "program": "dft", "energy_above_hull_meV_per_atom": 97, "magnetic_order": "none"}, "notes_on_the_results": {"notes": ["The free electrons' plasma energy is 4.39 eV (5.0 across c and 2.9 along c). The plasmon is given for light polarised across c, where the crystal conducts best. With the transitions between bands, the lowest plasmon lies at 11.78 eV, where that polarisation's ε₁ rises through zero and ε₂, with the free electrons' part, is 0.40.", "Up to 8 eV, the mean ε₂ of the transitions between bands has local peaks of 47 at 1.0 eV and 7.2 at 5.9 eV. For light polarised across c, the ε₂ of the transitions between bands is already over 1 at 0.3 eV, the lowest energy that is looked at, so no onset is given. A clear window, in which it stays under 1 just above the plasmon, is looked for only where the plasmon lies under 5 eV.", "At 633 nm, depending on the polarisation, it reflects 62% across c and 69% along c, a contrast of 7 points.", "The absorption of a small sphere of it in water has no strong, clear peak between 0.5 and 5 eV, but rises to 73 μm² per μm³ by 5 eV. The sphere's plasmon needs ε₁ near −3.5 and a small ε₂.", "From 5.37 eV to 5.88 eV, ε₁ is negative for one polarisation and positive for another, and that is the widest of several such stretches. But to count as hyperbolic it has to be larger in size than ε₂ in both, and no such range is 0.05 eV wide. Within that stretch it comes nearest at 5.76 eV, where ε is −1.9 + 4.6i across c and 1.9 + 7.3i along c."]}, "run_times": {"this_property": ["r²SCAN single point with independent-particle optics (4 atoms, 600 k-points, 300-point k-mesh for the optics, 78 bands, k·p interpolation between the k-points): 40 s on 4 vCPUs (Intel Xeon)."]}}